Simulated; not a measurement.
{"formula": "La3FeGa5", "space_group": "P-62m", "property": "orbital make-up of the electronic states", "method": {"name": "r²SCAN, with Löwdin's projections of the states", "program": "our DFT code", "known_error": "In our tests on 61 crystals, our DFT code and VASP agreed within 0.05 eV on a centre and 1 point on a share nine times in ten, but another choice of orbitals often changes a share by 10 to 60% of itself, and typically moves a centre by 0.1 eV, or by 0.3 for an early metal's d and 0.7 for a metal's p."}, "notes": ["Our DFT code projects the states on free atoms' orbitals, made orthogonal by Löwdin's method, and our own script averages over energy, so counts and shares are approximate.", "A shell's centre is the mean energy of the middle 80% of its filled states, over all its element's atoms, and its marks are the means around their 10% and 90% points. Its count includes its share of the bonds, so a formally empty shell has one too.", "Energies are from the Fermi level, and states are counted down to −12 eV, or −17 for La 5d, Ga 4s and Ga 4p. A shell may have gaps between its marks, so its centre is a mean and needn't be a level. Weight in a distant band can pull a mark far out, and the centre too.", "Densities of states are of both spins, and are converged to about 5%, except beside narrow peaks and in dips. Those at the Fermi level are averaged over about 0.1 eV, so beside a steep edge they take in its tail.", "The rest of the states lies in shells that aren't named, such as most elements' outer s, or in no orbital, as between the atoms. Most metals' empty p shells aren't projected on, so their neighbours' counts and shares take in part of that weight.", "The d shell of La is wide enough to take in part of the neighbours' states, so its weight in the filled states and at the Fermi level can be too high.", "The f shell of La is empty in the free atom, so its count is mixed in from other states, and its weight in the filled states and at the Fermi level depends much on the projection.", "The remaining notes are on the crystal's structure and ground state.", "r²SCAN puts the magnetic metals Cr, Fe and Co too low in energy beside many of their compounds, so one that has been made can seem unstable, most of all where that element is among its competing phases.", "r²SCAN can give a metal moments that are too large, or that the real one lacks, and can choose the wrong order."], "caution": "The crystal's structure or ground state is in some doubt; see the notes after the results.", "structure": {"cell": {"a": 7.293, "c": 4.397}, "sites": [["La", "3f", 0.4069, 0, 0], ["Fe", "1a", 0, 0, 0], ["Ga", "2d", "1/3", "2/3", 0.5], ["Ga", "3g", 0.768, 0, 0.5]], "relaxed_in": "r²SCAN", "starting_structure": "a guess, made by putting other elements into a known structure and scaling its cell"}, "values": {"filled_shells": {"La 5d": {"electrons_per_atom": 2.2, "centre_eV": -2.09, "lower_mark_eV": -6.3, "upper_mark_eV": -0.3}, "La 4f": {"electrons_per_atom": 0.2, "centre_eV": -1.35, "lower_mark_eV": -4.3, "upper_mark_eV": -0.2}, "Fe 3d": {"electrons_per_atom": 6.6, "centre_eV": -2.61, "lower_mark_eV": -3.8, "upper_mark_eV": -0.7}, "Ga 4s": {"electrons_per_atom": 1.1, "centre_eV": -6.06, "lower_mark_eV": -8.1, "upper_mark_eV": -3.0}, "Ga 4p": {"electrons_per_atom": 2.1, "centre_eV": -2.23, "lower_mark_eV": -6.5, "upper_mark_eV": -0.5}}, "states_at_the_fermi_level_per_eV_per_atom": 0.48, "mean_states_per_eV_per_atom_in_ranges_from_the_fermi_level": {"−1.5 to 0 eV": 0.78, "−0.3 to 0 eV": 0.59, "0 to 0.3 eV": 0.49, "0 to 1.5 eV": 0.57}, "shares_at_the_fermi_level_percent": {"La 5d": 41, "Ga 4p": 30, "Fe 3d": 15, "La 4f": 4, "Ga 4s": 3, "the rest": 6}, "states_at_the_fermi_level_per_eV_per_atom_of_its_element": {"La 5d": 0.59, "La 4f": 0.065, "Fe 3d": 0.67, "Ga 4s": 0.024, "Ga 4p": 0.27}}, "ground_state": {"method": "r²SCAN", "program": "our DFT code", "energy_above_hull_meV_per_atom": 183, "magnetic_order": "antiferromagnetic"}, "notes_on_the_results": {"notes": ["Within 1.5 eV of the Fermi level the density of states, per eV and atom and averaged over about 0.1 eV, is highest (0.96) at −1.00 eV. It stays above half of that from −2.28 to +0.03 eV, which reaches beyond those 1.5 eV. Within 1.5 eV of the Fermi level it is lowest (0.45) at +0.70 eV.", "The remaining notes are on the crystal's structure and ground state.", "In its magnetic order, a distortion strains the crystal by up to 0.3% and shifts atoms by up to 0.05 Å, which is averaged out in the structure that is given."]}, "run_times": {"this_property": ["Our DFT code, r²SCAN single point with density of states (18 atoms, 7×7×7 k-mesh, 12×12×12 k-mesh for the density of states, spin-polarised): 11 min on 16 vCPUs (AMD EPYC)."]}}